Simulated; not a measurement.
{"formula": "Ca3SnBi4", "space_group": "Pmn2_1", "property": "Mössbauer parameters", "of": {"nucleus": "119Sn"}, "method": {"name": "r²SCAN+rVV10", "program": "dft", "known_error": "In our tests its isomer shifts missed 27 measured ones by 0.12 mm/s on average, and its splittings were typically a quarter off, and too large for tin(II)."}, "notes": ["The parameters are for atoms at rest. Velocities are for the γ ray of 23.87 keV. The splitting has the sign of eQVzz, for the excited level's tabulated quadrupole moment Q of −132 mb (Stone, IAEA, INDC(NDS)-0833, 2021).", "The isomer shift is against CaSnO₃ or SnO₂, from the density at the nucleus by a straight line that is fitted to the measured shifts of 27 sites. How well it ranks similar crystals hasn't been tested.", "Spin–orbit coupling is left out, which can move the gradients at and beside Sn and Bi. In our tests it moved some heavy elements' by next to nothing, and Bi's in Bi₂Se₃ by over half."], "values": {"sites": {"Sn": {"isomer_shift_mm_per_s": 2.45, "quadrupole_splitting_mm_per_s": 0.89, "Vzz_1e21_V_per_m2": -10.3, "asymmetry": 0.47, "Vzz_axis": "at 84° to its shortest bond (to Bi)"}}}, "structure": {"cell": {"a": 10.98, "b": 6.673, "c": 6.609}, "sites": [["Ca", "2a", 0, 0.0253, 0], ["Ca", "4b", 0.2411, 0.6374, 0.2467], ["Sn", "2a", 0, 0.9671, 0.4829], ["Bi", "2a", 0, 0.4188, 0.4765], ["Bi", "2a", 0, 0.5147, 0.9863], ["Bi", "4b", 0.231, 0.8738, 0.7207]], "relaxed_in": "r²SCAN+rVV10", "starting_structure": "a calculated one from the Alexandria database"}, "ground_state": {"method": "r²SCAN+rVV10", "program": "dft", "energy_above_hull_meV_per_atom": 56, "magnetic_order": "none"}, "notes_on_the_results": {"notes": ["By Löwdin's projections, Sn's valence shell holds 1.58 s and 2.62 p electrons, of which the p orbital along the axis of Vzz holds 1.01 electrons, and the two across it 0.81 each on average. These counts move charge from anions to cations, so they compare only between sites with like neighbours, and to about 0.03 electron. In our tests such counts followed large changes of a gradient, but not always those of about 10%. In a few test crystals an s electron was worth about +3.6 mm/s of shift, and a p electron −0.4."]}, "run_times": {"this_property": ["r²SCAN+rVV10 single point with electric field gradients, 2 runs (16 atoms): 23 s (192 k-points) and 32 s (392 k-points) on 16 vCPUs (AMD EPYC).", "r²SCAN+rVV10 single point (16 atoms, 192 k-points): 89 s on 16 vCPUs (Intel Xeon).", "Together these used 38 vCPU-minutes."]}}